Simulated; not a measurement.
{"series": "Permittivity and gap: Ruddlesden–Popper Sr₃Ti₂O₇ with n times 1 La for Sr and 1 Sc for Ti, in the lowest arrangement found, stress-free", "what_changes": "the share", "about": "These values are gathered from the members' own records, and the series may have further members that aren't given here. A pair of members is compared in the methods that have both. The methods disagree on it if two put it in opposite orders, each by more than any stated margin, and it's otherwise too close to tell if one is within that margin. Signs are counted likewise. A percentage is null where the mean size is within the margin. Agreement between methods doesn't show that they're right.", "quantities": [{"quantity": "1000 over the mean static permittivity", "methods_and_checks": [{"for": ["n = 0"], "about": "DFT in VASP at 0 K, in small ordered cells, from structures that the learned potential PET-MAD proposed. Each functional has its own relaxations. A ferroelectric cell's permittivity is that of one frozen domain. So a dopant or strain that makes it more polar can lower it here, and yet raise it at room temperature, by bringing the Curie point nearer. No such permittivity has a check against measurements. Of the checks against measurements that bear on such cells, r²SCAN+rVV10 passed 2 and missed 2, as the members' records say."}, {"for": ["n = 1 in 2 formula units, Sr₅LaTi₃ScO₁₄", "n = 2 in 2 formula units, Sr₄La₂Ti₂Sc₂O₁₄"], "about": "DFT in VASP at 0 K, in small ordered cells, from structures that the learned potential PET-MAD proposed. Each functional has its own relaxations. A ferroelectric cell's permittivity is that of one frozen domain. So a dopant or strain that makes it more polar can lower it here, and yet raise it at room temperature, by bringing the Curie point nearer. No such permittivity has a check against measurements. Of the checks against measurements that bear on such cells, r²SCAN+rVV10 passed 2 and missed 3, as the members' records say. It missed the check of changes with doping and alloying. A doped cell is one arrangement in one shape of cell, either of which can decide the sign of a change."}], "members": [{"member": "n = 0", "r²SCAN+rVV10": 9.9, "PBEsol": 7.2, "LDA": 11.2}, {"member": "n = 1 in 2 formula units, Sr₅LaTi₃ScO₁₄", "note": "By formal charges, its ions' shifts give a polarisation in µC/cm² of 11 in r²SCAN+rVV10, 12.2 in PBEsol and 11.3 in the LDA. Its own record lists a doubt.", "r²SCAN+rVV10": 17.2, "PBEsol": 16.7, "LDA": 19.8}, {"member": "n = 2 in 2 formula units, Sr₄La₂Ti₂Sc₂O₁₄", "note": "As the cell repeats, its added La and Sc atoms form endless rows of sites under 4 Å apart. Its own record lists a doubt.", "r²SCAN+rVV10": 22.0, "PBEsol": 28.3, "LDA": 30.6}], "agreement": {"margin": 0.4, "all methods": {"on_each_member's_sign": {"agree": 3, "disagree": 0}, "on_each_pair's_order": {"agree": 3, "disagree": 0}}, "PBEsol against r²SCAN+rVV10": {"on_each_member's_sign": {"agree": 3, "disagree": 0}, "on_each_pair's_order": {"agree": 3, "disagree": 0}, "mean_difference": 1.03, "mean_absolute_difference_as_percent_of_the_mean_size": 19.3, "mean_absolute_difference_in_changes_between_members_as_percent_of_their_mean_size": 74.4}, "LDA against r²SCAN+rVV10": {"on_each_member's_sign": {"agree": 3, "disagree": 0}, "on_each_pair's_order": {"agree": 3, "disagree": 0}, "mean_difference": 4.17, "mean_absolute_difference_as_percent_of_the_mean_size": 25.5, "mean_absolute_difference_in_changes_between_members_as_percent_of_their_mean_size": 60.3}}}, {"quantity": "the permittivity between fields of ±1 MV/cm along the most polarisable axis", "methods_and_checks": [{"for": ["n = 0"], "about": "DFT in VASP at 0 K, in small ordered cells, from structures that the learned potential PET-MAD proposed. Each functional has its own relaxations. Of the checks against measurements that bear on such cells, r²SCAN+rVV10 passed none and missed 1, as the members' records say."}, {"for": ["n = 1 in 2 formula units, Sr₅LaTi₃ScO₁₄", "n = 2 in 2 formula units, Sr₄La₂Ti₂Sc₂O₁₄"], "about": "DFT in VASP at 0 K, in small ordered cells, from structures that the learned potential PET-MAD proposed. Each functional has its own relaxations. Of the checks against measurements that bear on such cells, r²SCAN+rVV10 passed none and missed 1, as the members' records say. A doped cell is one arrangement in one shape of cell, either of which can decide the sign of a change."}], "members": [{"member": "n = 0", "r²SCAN+rVV10": 113.0, "PBEsol": 136.0, "LDA": 106.0}, {"member": "n = 1 in 2 formula units, Sr₅LaTi₃ScO₁₄", "note": "The field switches it in r²SCAN+rVV10. Its own record lists a doubt.", "r²SCAN+rVV10": 101.0, "PBEsol": 82.6, "LDA": 68.6}, {"member": "n = 2 in 2 formula units, Sr₄La₂Ti₂Sc₂O₁₄", "note": "As the cell repeats, its added La and Sc atoms form endless rows of sites under 4 Å apart. Its own record lists a doubt.", "r²SCAN+rVV10": 57.9, "PBEsol": 40.7, "LDA": 37.5}], "agreement": {"margin": 3.2, "all methods": {"on_each_member's_sign": {"agree": 3, "disagree": 0}, "on_each_pair's_order": {"agree": 3, "disagree": 0}}, "PBEsol against r²SCAN+rVV10": {"on_each_member's_sign": {"agree": 3, "disagree": 0}, "on_each_pair's_order": {"agree": 3, "disagree": 0}, "mean_difference": -4.2, "mean_absolute_difference_as_percent_of_the_mean_size": 21.6, "mean_absolute_difference_in_changes_between_members_as_percent_of_their_mean_size": 75.1}, "LDA against r²SCAN+rVV10": {"on_each_member's_sign": {"agree": 3, "disagree": 0}, "on_each_pair's_order": {"agree": 3, "disagree": 0}, "mean_difference": -19.9, "mean_absolute_difference_as_percent_of_the_mean_size": 22.0, "mean_absolute_difference_in_changes_between_members_as_percent_of_their_mean_size": 46.1}}}, {"quantity": "the gap, in eV", "methods_and_checks": [{"for": ["n = 0"], "about": "DFT in VASP at 0 K, in small ordered cells, from structures that the learned potential PET-MAD proposed. Each functional has its own relaxations, but for the hybrids and any G₀W₀, which are on the r²SCAN+rVV10 structures. Of the checks against measurements that bear on such cells, HSE06 passed 1 and missed none, as the members' records say."}, {"for": ["n = 1 in 2 formula units, Sr₅LaTi₃ScO₁₄", "n = 2 in 2 formula units, Sr₄La₂Ti₂Sc₂O₁₄"], "about": "DFT in VASP at 0 K, in small ordered cells, from structures that the learned potential PET-MAD proposed. Each functional has its own relaxations, but for the hybrids and any G₀W₀, which are on the r²SCAN+rVV10 structures. Of the checks against measurements that bear on such cells, HSE06 passed 1 and missed none, as the members' records say. A doped cell is one arrangement in one shape of cell, either of which can decide the sign of a change."}], "members": [{"member": "n = 0", "r²SCAN+rVV10": 2.35, "PBEsol": 1.92, "LDA": 1.91, "HSE06": 3.47, "dielectric-dependent hybrid": 3.61}, {"member": "n = 1 in 2 formula units, Sr₅LaTi₃ScO₁₄", "note": "Its own record lists a doubt.", "r²SCAN+rVV10": 2.15, "PBEsol": 1.82, "LDA": 1.76, "HSE06": 3.27, "dielectric-dependent hybrid": 3.53}, {"member": "n = 2 in 2 formula units, Sr₄La₂Ti₂Sc₂O₁₄", "note": "As the cell repeats, its added La and Sc atoms form endless rows of sites under 4 Å apart. Its own record lists a doubt.", "r²SCAN+rVV10": 3.41, "PBEsol": 2.92, "LDA": 2.92, "HSE06": 4.62, "dielectric-dependent hybrid": 4.88}], "agreement": {"margin": 0.02, "all methods": {"on_each_member's_sign": {"agree": 3, "disagree": 0}, "on_each_pair's_order": {"agree": 3, "disagree": 0}}, "PBEsol against r²SCAN+rVV10": {"on_each_member's_sign": {"agree": 3, "disagree": 0}, "on_each_pair's_order": {"agree": 3, "disagree": 0}, "mean_difference": -0.417, "mean_absolute_difference_as_percent_of_the_mean_size": 15.8, "mean_absolute_difference_in_changes_between_members_as_percent_of_their_mean_size": 12.7}, "LDA against r²SCAN+rVV10": {"on_each_member's_sign": {"agree": 3, "disagree": 0}, "on_each_pair's_order": {"agree": 3, "disagree": 0}, "mean_difference": -0.44, "mean_absolute_difference_as_percent_of_the_mean_size": 16.7, "mean_absolute_difference_in_changes_between_members_as_percent_of_their_mean_size": 7.9}, "HSE06 against r²SCAN+rVV10": {"on_each_member's_sign": {"agree": 3, "disagree": 0}, "on_each_pair's_order": {"agree": 3, "disagree": 0}, "mean_difference": 1.15, "mean_absolute_difference_as_percent_of_the_mean_size": 43.6, "mean_absolute_difference_in_changes_between_members_as_percent_of_their_mean_size": 7.1}, "dielectric-dependent hybrid against r²SCAN+rVV10": {"on_each_member's_sign": {"agree": 3, "disagree": 0}, "on_each_pair's_order": {"agree": 3, "disagree": 0}, "mean_difference": 1.37, "mean_absolute_difference_as_percent_of_the_mean_size": 52.0, "mean_absolute_difference_in_changes_between_members_as_percent_of_their_mean_size": 16.7}}}]}